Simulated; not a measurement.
{"formula": "Sc2GaS4", "space_group": "Fd-3m", "property": "orbital make-up of the electronic states", "method": {"name": "r²SCAN, with Löwdin's projections of the states", "program": "our DFT code", "known_error": "In our tests on 61 crystals, our DFT code and VASP agreed within 0.05 eV on a centre and 1 point on a share nine times in ten, but another choice of orbitals often changes a share by 10 to 60% of itself, and typically moves a centre by 0.1 eV, or by 0.3 for an early metal's d and 0.7 for a metal's p."}, "notes": ["Our DFT code projects the states on free atoms' orbitals, made orthogonal by Löwdin's method, and our own script averages over energy, so counts and shares are approximate.", "A shell's centre is the mean energy of the middle 80% of its filled states, over all its element's atoms, and its marks are the means around their 10% and 90% points. Its count includes its share of the bonds, so a formally empty shell has one too.", "Energies are from the Fermi level, and states are counted down to −17 eV. A shell may have gaps between its marks, so its centre is a mean and needn't be a level. Weight in a distant band can pull a mark far out, and the centre too.", "Densities of states are of both spins, and are converged to about 5%, except beside narrow peaks and in dips. Those at the Fermi level are averaged over about 0.1 eV, so beside a steep edge they take in its tail.", "The rest of the states lies in shells that aren't named, such as most elements' outer s, or in no orbital, as between the atoms. Most metals' empty p shells aren't projected on, so their neighbours' counts and shares take in part of that weight.", "The d shell of Sc is wide enough to take in part of the neighbours' states, so its weight in the filled states and at the Fermi level can be too high."], "structure": {"origin_choice": 2, "cell": {"a": 10.471}, "sites": [["Sc", "16c", 0, 0, 0], ["Ga", "8b", 0.375, 0.375, 0.375], ["S", "32e", 0.247, 0.247, 0.247]], "relaxed_in": "r²SCAN", "starting_structure": "a calculated one from the Alexandria database"}, "values": {"filled_shells": {"Sc 3d": {"electrons_per_atom": 1.7, "centre_eV": null, "lower_mark_eV": null, "upper_mark_eV": -0.5}, "Ga 4s": {"electrons_per_atom": 1.1, "centre_eV": -9.13, "lower_mark_eV": -15.1, "upper_mark_eV": -2.5}, "Ga 4p": {"electrons_per_atom": 1.6, "centre_eV": null, "lower_mark_eV": null, "upper_mark_eV": -4.2}, "S 3p": {"electrons_per_atom": 4.7, "centre_eV": -4.59, "lower_mark_eV": -6.7, "upper_mark_eV": -3.2}}, "states_at_the_fermi_level_per_eV_per_atom": 0.27, "mean_states_per_eV_per_atom_in_ranges_from_the_fermi_level": {"−1.5 to 0 eV": 0.092, "−0.3 to 0 eV": 0.19, "0 to 0.3 eV": 0.52, "0 to 1.5 eV": 0.66}, "shares_at_the_fermi_level_percent": {"Sc 3d": 70, "Ga 4s": 9, "S 3p": 8, "Ga 4p": 5, "the rest": 9}, "states_at_the_fermi_level_per_eV_per_atom_of_its_element": {"Sc 3d": 0.66, "Ga 4s": 0.17, "Ga 4p": 0.091, "S 3p": 0.037}}, "ground_state": {"method": "r²SCAN", "program": "our DFT code", "energy_above_hull_meV_per_atom": 65, "magnetic_order": "none"}, "notes_on_the_results": {"notes": ["Part of Sc 3d lies far down, among the s bands, which pull its lower mark down to −10.6 eV, and can pull its centre too, which comes out at −4.21 eV, so neither is given as a value.", "Part of Ga 4p lies far down, among the s bands, which pull its lower mark down to −14.4 eV, and can pull its centre too, which comes out at −8.26 eV, so neither is given as a value.", "Within 1.5 eV of the Fermi level the density of states, per eV and atom and averaged over about 0.1 eV, is highest (0.81) at +0.65 eV. Within 1.5 eV of the Fermi level it is lowest (0.022) at the lower end of that range."]}, "run_times": {"this_property": ["Our DFT code, r²SCAN single point with density of states (14 atoms, 6×6×6 k-mesh, 11×11×11 k-mesh for the density of states): 10 s on 16 vCPUs (AMD EPYC)."]}}